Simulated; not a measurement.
{"formula": "FeAgGa", "space_group": "P4/nmm", "property": "magnetic moments under pressure", "method": {"name": "r²SCAN, from cells of slightly less and more volume with the shape and atoms relaxed, at 0 K", "program": "dft", "known_error": "In our tests of r²SCAN on three strongly magnetic metals, the net moment's fall with pressure was within 12% of the measured one in two of them, but three times too small in YFe₂, and in 29 crystals whose d ln m/d ln V was 1 or more, another meta-GGA found no magnetic order in half, and typically differed by a factor of two in the rest."}, "notes": ["The remaining notes are on the crystal's structure and ground state.", "r²SCAN puts the magnetic metals Cr, Fe and Co too low in energy beside many of their compounds, so one that has been made can seem unstable, most of all where that element is among its competing phases.", "r²SCAN can give a metal moments that are too large, or that the real one lacks, and can choose the wrong order."], "values": {"log_moment_slope_with_log_volume": 0.52, "hydrostatic_bulk_modulus_GPa": 118}, "structure": {"origin_choice": 2, "cell": {"a": 2.999, "c": 9.67}, "sites": [["Fe", "2c", 0.25, 0.25, 0.0659], ["Ag", "2c", 0.25, 0.25, 0.3956], ["Ga", "2c", 0.25, 0.25, 0.7918]], "relaxed_in": "r²SCAN", "starting_structure": "a calculated one from the Alexandria database"}, "ground_state": {"method": "r²SCAN", "program": "dft", "energy_above_hull_meV_per_atom": 38, "magnetic_order": "ferromagnetic"}, "notes_on_the_results": {"notes": ["With 2% less and more volume (steps of 0.02 in ln V), and the shape and atoms relaxed, in the same magnetic order, the pressure changes by +2.50 and −2.22 GPa, which is a bulk modulus of 118 GPa. Each 1% of volume changes a by 0.27% and c by 0.46%.", "The integral of the spin density's size, which is 0.95 μB per atom, changes by −1.04% when squeezed and by +1.02% when stretched, so d ln m/d ln V is 0.52. The net moment changes by −0.020 and +0.019 μB per formula unit."]}, "run_times": {"this_property": ["r²SCAN relaxation in a fixed cell, 7 runs (6 atoms, 1,014 k-points, spin-polarised): from 8 s (2 steps) to 23 s (3 steps) on 16 vCPUs, summing to 2.0 min."]}}